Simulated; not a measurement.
{"material": "amorphous Ga₁O₁.₂₉N₀.₁₄ on GaN", "family": "amorphous insulators on GaN and silicon carbide", "design": {"channel": "GaN", "host": "Ga", "guest": null, "share": 0.1, "nitrogen": 0.1}, "what": "one cell of amorphous Ga₁O₁.₂₉N₀.₁₄", "formula": "Ga51N7O66", "method": "Quenched from the melt with the learned potential PET-MAD, which also gave the vibrations, and relaxed with its cell in r²SCAN (our DFT code). The gap with vibrations is from one snapshot, so its difference from the gap at rest is noisy. A gap is at Γ. It passes over one filled level for every 20 anions, and up to as many empty ones that are spread over fewer than ten atoms. The optical permittivity is from r²SCAN in VASP.", "check_against_measurements": {"summary": "Barriers for holes were compared with 18 photoemission values from three groups, mostly of simple oxides on GaN. A change of insulator within one group's values was 0.63 eV off, against 1.03 eV for predicting no change, but among the metal oxides alone it was hardly better than predicting no change. Barriers for electrons failed the same check (1.6 eV off, no better than no change), and oxynitrides, the interface's own dipole and the other properties are unchecked.", "properties": {"barrier for holes": {"bar": "missed, with an error in a change of 0.63 eV, where 0.5 was allowed and predicting no change gives 1.03", "least_change_taken_as_resolved": "0.65 eV"}}, "failed": {"barrier for electrons": "an error in a change of 1.63 eV, against a bar of 0.50 and 1.60 for predicting no change"}}, "known_limit": "Against 12 measured cases on GaN and SiC, ten of this method's conduction edges were within about 0.8 eV, as often high as low. MgO's was about 3 eV too low, and that of an oxide of Al and Ti 1.5 eV too high. So a change in the barrier for electrons between insulators was no better than predicting none.", "caveats": ["By our own rule, a cell is partly crystallised if its cations' strongest Bragg peak is over half a perfect crystal's. Glassy ones have 0.15 to 0.4 of it, and some lie between.", "The hybrid's gaps of these glasses can miss those of real films by about 2 eV either way. Silica's is 9.9 eV against a measured 8.9 (Afanas'ev and Stesmans, 2000), and MgO's barriers on GaN are 2.3 eV for holes and 0.1 for electrons, against a measured 1.2 and 2.8 (Supardan and colleagues, 2019)."], "quench_ps": 14.7, "partly_crystallised": false, "density_g_cm3": 4.991, "optical_permittivity_zz": 3.599, "gap_ev": {"r2scan": 2.469, "hse06": 3.566, "dielectric_dependent_pbe0": 4.566, "dielectric_dependent_pbe0_with_vibrations": 4.435}, "cations": {"Ga": {"anions_around": 4.412, "median_bond_angstrom": 1.896}}, "largest_force_left_ev_angstrom": 0.033, "structure_from_learned_potential": {"lattice_angstrom": [[11.673, 0.0, 0.0], [0.0, 11.673, 0.0], [0.0, 0.0, 11.673]], "sites_fractional": [["Ga", 0.1361, 0.3604, 0.4291], ["O", 0.8294, 0.2757, 0.5705], ["O", 0.2234, 0.6534, 0.7877], ["O", 0.936, 0.3015, 0.757], ["Ga", 0.7114, 0.9804, 0.5872], ["Ga", 0.6442, 0.0249, 0.8537], ["O", 0.9741, 0.0719, 0.6732], ["Ga", 0.8744, 0.0445, 0.7874], ["Ga", 0.4089, 0.247, 0.4771], ["Ga", 0.9694, 0.2203, 0.6224], ["Ga", 0.348, 0.449, 0.0987], ["O", 0.4433, 0.4239, 0.2223], ["O", 0.3274, 0.9569, 0.1614], ["O", 0.6303, 0.5333, 0.1128], ["O", 0.5607, 0.1096, 0.9557], ["Ga", 0.7329, 0.4095, 0.0538], ["Ga", 0.9957, 0.8338, 0.1986], ["O", 0.2446, 0.3244, 0.1402], ["Ga", 0.2714, 0.7324, 0.6585], ["Ga", 0.8883, 0.2982, 0.2423], ["N", 0.1371, 0.9613, 0.4524], ["Ga", 0.4075, 0.5693, 0.295], ["O", 0.0924, 0.7299, 0.299], ["O", 0.3123, 0.8948, 0.662], ["O", 0.2088, 0.1352, 0.2821], ["O", 0.8067, 0.5595, 0.9958], ["O", 0.3464, 0.9785, 0.9295], ["Ga", 0.7139, 0.7864, 0.8066], ["O", 0.111, 0.2713, 0.5632], ["O", 0.4429, 0.4626, 0.7524], ["Ga", 0.6115, 0.748, 0.5366], ["O", 0.4526, 0.3823, 0.9781], ["O", 0.8548, 0.4184, 0.1541], ["Ga", 0.6491, 0.6227, 0.9894], ["O", 0.6767, 0.7308, 0.3948], ["O", 0.9093, 0.9348, 0.0856], ["O", 0.502, 0.6903, 0.2412], ["N", 0.1675, 0.7111, 0.545], ["O", 0.8432, 0.9144, 0.5416], ["Ga", 0.7824, 0.348, 0.7319], ["Ga", 0.5263, 0.5937, 0.7272], ["O", 0.9338, 0.1127, 0.4151], ["O", 0.3787, 0.0814, 0.4913], ["Ga", 0.8337, 0.7395, 0.3846], ["Ga", 0.248, 0.0108, 0.569], ["Ga", 0.5116, 0.3374, 0.6786], ["Ga", 0.5212, 0.2494, 0.0225], ["Ga", 0.5185, 0.0085, 0.445], ["Ga", 0.337, 0.4036, 0.8656], ["Ga", 0.2315, 0.9777, 0.2935], ["O", 0.7249, 0.0712, 0.7226], ["O", 0.5374, 0.343, 0.5216], ["O", 0.2157, 0.1038, 0.7035], ["O", 0.3168, 0.8475, 0.3472], ["O", 0.7907, 0.9344, 0.874], ["Ga", 0.107, 0.474, 0.0104], ["O", 0.0341, 0.5105, 0.6393], ["O", 0.4106, 0.5628, 0.4467], ["Ga", 0.5468, 0.4945, 0.4774], ["Ga", 0.2246, 0.2633, 0.6785], ["O", 0.3765, 0.2609, 0.6381], ["O", 0.6872, 0.7753, 0.9998], ["O", 0.0233, 0.305, 0.3317], ["O", 0.064, 0.32, 0.9927], ["Ga", 0.895, 0.5808, 0.137], ["Ga", 0.5202, 0.8178, 0.9601], ["O", 0.4315, 0.7144, 0.6832], ["Ga", 0.1267, 0.5293, 0.7574], ["Ga", 0.2128, 0.9279, 0.0499], ["N", 0.1434, 0.072, 0.9925], ["O", 0.1064, 0.5122, 0.4006], ["O", 0.6373, 0.2978, 0.119], ["O", 0.1948, 0.7811, 0.0077], ["Ga", 0.2825, 0.6715, 0.9435], ["O", 0.9164, 0.863, 0.3362], ["Ga", 0.8805, 0.5783, 0.8567], ["O", 0.7927, 0.3471, 0.9205], ["Ga", 0.1814, 0.7988, 0.4183], ["Ga", 0.6492, 0.619, 0.2618], ["N", 0.5636, 0.9016, 0.565], ["Ga", 0.5887, 0.3363, 0.2696], ["Ga", 0.0514, 0.6065, 0.5224], ["O", 0.9087, 0.126, 0.9225], ["O", 0.5327, 0.9592, 0.3044], ["Ga", 0.9346, 0.2814, 0.9127], ["O", 0.0269, 0.5301, 0.8839], ["Ga", 0.8489, 0.8204, 0.9934], ["Ga", 0.3355, 0.2459, 0.2505], ["O", 0.0483, 0.5292, 0.1451], ["Ga", 0.4686, 0.8733, 0.6945], ["N", 0.6173, 0.5864, 0.5868], ["Ga", 0.1938, 0.226, 0.0269], ["O", 0.6373, 0.3035, 0.7551], ["O", 0.9609, 0.167, 0.172], ["O", 0.7516, 0.2688, 0.3174], ["O", 0.8146, 0.5086, 0.7297], ["Ga", 0.9867, 0.0639, 0.0493], ["O", 0.66, 0.0938, 0.4842], ["O", 0.2811, 0.5739, 0.2041], ["Ga", 0.0512, 0.149, 0.3051], ["O", 0.5167, 0.8974, 0.091], ["O", 0.6279, 0.4787, 0.3407], ["O", 0.7344, 0.7591, 0.6526], ["O", 0.6356, 0.6334, 0.8335], ["Ga", 0.1381, 0.5853, 0.2615], ["O", 0.9402, 0.7277, 0.0916], ["O", 0.4111, 0.1748, 0.113], ["O", 0.809, 0.6386, 0.2568], ["Ga", 0.7808, 0.6085, 0.6127], ["O", 0.2848, 0.3174, 0.3977], ["O", 0.4407, 0.6855, 0.9553], ["Ga", 0.9677, 0.9626, 0.4639], ["O", 0.8647, 0.7347, 0.8511], ["Ga", 0.4371, 0.0293, 0.0576], ["O", 0.2882, 0.2356, 0.893], ["N", 0.5684, 0.8844, 0.8209], ["Ga", 0.7793, 0.1891, 0.4479], ["O", 0.4804, 0.2285, 0.3301], ["Ga", 0.2496, 0.0799, 0.8578], ["Ga", 0.4499, 0.848, 0.2385], ["O", 0.8916, 0.6424, 0.4998], ["O", 0.2135, 0.3964, 0.7598], ["N", 0.2606, 0.5085, 0.9736], ["O", 0.1082, 0.9444, 0.1905]]}, "structure_after_r2scan": {"lattice_angstrom": [[11.268, 0.043, 0.112], [0.043, 11.82, -0.278], [0.112, -0.278, 11.772]], "sites_fractional": [["Ga", 0.1275, 0.3763, 0.4542], ["O", 0.8289, 0.2751, 0.5678], ["O", 0.2232, 0.6411, 0.7789], ["O", 0.9397, 0.2868, 0.7514], ["Ga", 0.7081, 0.9755, 0.5897], ["Ga", 0.6473, 0.0187, 0.8588], ["O", 0.967, 0.056, 0.6566], ["Ga", 0.8787, 0.0389, 0.7853], ["Ga", 0.4044, 0.2428, 0.4751], ["Ga", 0.9681, 0.2038, 0.6116], ["Ga", 0.3456, 0.4505, 0.0987], ["O", 0.4358, 0.4208, 0.2269], ["O", 0.3321, 0.9663, 0.1694], ["O", 0.6226, 0.5396, 0.1113], ["O", 0.5685, 0.1088, 0.9644], ["Ga", 0.7312, 0.4184, 0.0544], ["Ga", 0.9935, 0.8388, 0.1989], ["O", 0.2359, 0.3328, 0.1449], ["Ga", 0.2682, 0.7285, 0.6571], ["Ga", 0.8845, 0.313, 0.2489], ["N", 0.1375, 0.9601, 0.455], ["Ga", 0.4092, 0.5753, 0.2925], ["O", 0.0934, 0.7328, 0.2959], ["O", 0.3046, 0.891, 0.6667], ["O", 0.2058, 0.1424, 0.2897], ["O", 0.8069, 0.5619, 0.9978], ["O", 0.3556, 0.9786, 0.9379], ["Ga", 0.7141, 0.7794, 0.8126], ["O", 0.1159, 0.2501, 0.5612], ["O", 0.4397, 0.4608, 0.7512], ["Ga", 0.6023, 0.7415, 0.5473], ["O", 0.4578, 0.3825, 0.979], ["O", 0.8488, 0.4282, 0.1629], ["Ga", 0.6226, 0.6275, 0.9901], ["O", 0.6712, 0.726, 0.406], ["O", 0.9084, 0.9403, 0.0848], ["O", 0.5048, 0.6951, 0.24], ["N", 0.1627, 0.7189, 0.543], ["O", 0.8361, 0.8966, 0.5308], ["Ga", 0.7892, 0.3486, 0.7194], ["Ga", 0.5264, 0.5896, 0.7285], ["O", 0.9297, 0.1122, 0.4226], ["O", 0.3715, 0.0764, 0.4881], ["Ga", 0.8315, 0.7547, 0.3992], ["Ga", 0.2447, 0.005, 0.5746], ["Ga", 0.5142, 0.3377, 0.6712], ["Ga", 0.5232, 0.2511, 0.0244], ["Ga", 0.5164, 0.9999, 0.4508], ["Ga", 0.3409, 0.3959, 0.8662], ["Ga", 0.2315, 0.9857, 0.3027], ["O", 0.7239, 0.0643, 0.7263], ["O", 0.5322, 0.3484, 0.5158], ["O", 0.2153, 0.0965, 0.7136], ["O", 0.3217, 0.8524, 0.3461], ["O", 0.7972, 0.9315, 0.8725], ["Ga", 0.1024, 0.4724, 0.9936], ["O", 0.0822, 0.4822, 0.5939], ["O", 0.4096, 0.5786, 0.4438], ["Ga", 0.5417, 0.4963, 0.4739], ["Ga", 0.2246, 0.2488, 0.6793], ["O", 0.3828, 0.2486, 0.638], ["O", 0.6849, 0.7741, 0.9901], ["O", 0.0096, 0.313, 0.3542], ["O", 0.063, 0.3196, 0.9868], ["Ga", 0.8925, 0.5903, 0.1339], ["Ga", 0.5101, 0.8288, 0.9604], ["O", 0.4339, 0.7139, 0.6864], ["Ga", 0.1322, 0.5121, 0.7394], ["Ga", 0.2157, 0.9322, 0.0577], ["N", 0.1452, 0.0735, 0.0002], ["O", 0.1073, 0.5161, 0.3814], ["O", 0.6406, 0.3027, 0.1199], ["O", 0.2063, 0.7881, 0.9983], ["Ga", 0.2819, 0.6644, 0.9388], ["O", 0.9138, 0.87, 0.3352], ["Ga", 0.8733, 0.5757, 0.8561], ["O", 0.7913, 0.353, 0.9188], ["Ga", 0.1836, 0.8001, 0.4155], ["Ga", 0.6527, 0.6223, 0.2665], ["N", 0.5575, 0.899, 0.5697], ["Ga", 0.5888, 0.3352, 0.2712], ["Ga", 0.0563, 0.6073, 0.5071], ["O", 0.9104, 0.1249, 0.9192], ["O", 0.5486, 0.9554, 0.31], ["Ga", 0.9316, 0.2784, 0.9066], ["O", 0.0262, 0.5195, 0.864], ["Ga", 0.8514, 0.8216, 0.9923], ["Ga", 0.3286, 0.262, 0.2561], ["O", 0.0486, 0.5364, 0.1293], ["Ga", 0.4642, 0.8746, 0.701], ["N", 0.6159, 0.5804, 0.5878], ["Ga", 0.1937, 0.228, 0.0322], ["O", 0.6408, 0.3053, 0.748], ["O", 0.9598, 0.1776, 0.1782], ["O", 0.7445, 0.2703, 0.3226], ["O", 0.8333, 0.5052, 0.7156], ["Ga", 0.9807, 0.0708, 0.0524], ["O", 0.6579, 0.0898, 0.4928], ["O", 0.2873, 0.5827, 0.1941], ["Ga", 0.0454, 0.1623, 0.3138], ["O", 0.525, 0.9029, 0.0947], ["O", 0.6271, 0.4821, 0.3368], ["O", 0.7314, 0.7539, 0.6579], ["O", 0.6424, 0.6201, 0.8327], ["Ga", 0.1364, 0.5884, 0.2497], ["O", 0.9417, 0.7341, 0.0892], ["O", 0.4066, 0.1836, 0.1143], ["O", 0.8135, 0.6509, 0.2603], ["Ga", 0.7814, 0.6055, 0.6108], ["O", 0.2805, 0.3269, 0.41], ["O", 0.4495, 0.6852, 0.9597], ["Ga", 0.9659, 0.9642, 0.4674], ["O", 0.8719, 0.7302, 0.8501], ["Ga", 0.4436, 0.0364, 0.0699], ["O", 0.2953, 0.2318, 0.8995], ["N", 0.5668, 0.8819, 0.8234], ["Ga", 0.7709, 0.1882, 0.4465], ["O", 0.4769, 0.229, 0.328], ["Ga", 0.2552, 0.0773, 0.8661], ["Ga", 0.4573, 0.8518, 0.2396], ["O", 0.8938, 0.6427, 0.4992], ["O", 0.2117, 0.3801, 0.7646], ["N", 0.263, 0.5071, 0.9697], ["O", 0.1116, 0.9439, 0.1949]]}, "run_times": ["r²SCAN and HSE06 on the channel's crystal in our DFT code (4 atoms): 11 s on 16 vCPUs (Intel Xeon).", "melt, quench and vibrations of the glass with PET-MAD, 6 runs (124 atoms): 2,705 to 3,780 s each on 4 vCPUs (AMD EPYC).", "r²SCAN relaxation of the glass in our DFT code, 6 runs (124 atoms): 162 to 2,187 s each on 16 vCPUs (AMD EPYC, Intel Xeon).", "levels of the glass in our DFT code, once with HSE06 and twice with dielectric-dependent PBE0, 6 runs (124 atoms): 413 to 1,172 s each on 16 vCPUs (AMD EPYC, Intel Xeon).", "melt and quench of the insulator on the channel with PET-MAD, 10 runs (310 atoms): 1,647 to 2,673 s each on 16 vCPUs (AMD EPYC).", "r²SCAN relaxation of the stack in our DFT code, 10 runs (400 atoms): 350 to 1,245 s each on 16 vCPUs (AMD EPYC, Intel Xeon)."]}